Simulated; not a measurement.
{"guest": "H", "face": "NiAl(110)", "about": "H in place of Al, from the face inwards. That bears on whether it gathers at the face of a growing film of NiAl, or is buried in it. The face was cut from the crystal with a = 2.88 Å, with Al and Ni outermost.", "method": "Plane-wave PAW DFT in VASP 6.6.1, with its usual datasets at 450 eV. rev-vdW-DF2 made the structures, from the proposals of the learned potential PET-MAD. RPBE, BEEF-vdW and r²SCAN+rVV10 are single points on those, with all lengths scaled to each one's own lattice. The face is an ideal one, in a small cell with no other defect, and energies are electronic unless they say otherwise. The slab is Al36Ni36, 10.3 Å thick with its lowest 24 atoms held, in a cell of 0.70 nm² by 23.7 Å. Its k-mesh is 3×3 for structures and 4×4 shifted for energies, which are extrapolated from a Gaussian smearing of 0.2 eV, and have a dipole correction. The slab's runs have no spin, and each state was tested for a magnet from one start in rev-vdW-DF2. Against rev-vdW-DF2's, lengths are +1.3% in RPBE, +0.7% in BEEF-vdW, -0.7% in r²SCAN+rVV10. The guest is counted from ½ H2, in the gas, and the atom that it replaces from solid Al, which needn't be in equilibrium with this compound.", "search": "One Al atom was replaced in each of 3 of its planes. At each site, PET-MAD relaxed 32 starts up to 1.5 Å off the site, and DFT the lowest one or two that stayed within 2.4 Å of it and left the other atoms on theirs. Any structure in which whole planes of the film had slid was set aside, even if lower, since these values are for the unfaulted film. The guest may be lower between the atoms, on top of the face, or where a neighbour has filled the site, none of which is sought here, and nor is any barrier.", "known_errors": ["Our check against measurements, mostly quoted ones, had only lone atoms in pure metals, with no halogen and only two on a lattice site. It added the interstitials' zero-point energies. For the deepest H's energy against the enthalpy of solution in the bulk, in 14 cases (H), rev-vdW-DF2 was off by a mean 0.11 eV (24% of their mean size), and by 21% in the changes between them, which met our mark. The first figure is 42% in RPBE, 52% in BEEF-vdW and 23% in r²SCAN+rVV10. For the face's state against the deepest, beside the enthalpy of segregation, in 15 cases (C, S, Si and H), rev-vdW-DF2 was off by a mean 0.29 eV (23% of their mean size), and by 56% in the changes between them, which missed our mark. The first figure is 25% in RPBE, 25% in BEEF-vdW and 30% in r²SCAN+rVV10. Those on a lattice site were off by 0.70 eV (50%) and 0.75 eV (79%), against measurements that we had marked beforehand as weak.", "In random samples, the differences between a case's states and tops moved by a mean 0.01 eV (1% of their mean size) and at most 0.10 eV, in 174 cases, with two more k-points each way in rev-vdW-DF2. Lone atoms' formation energies then moved by a mean 0.01 eV (1% of their mean size) and at most 0.14 eV, in 171 cases. The Bader charges' grid wasn't tested.", "Our DFT code, a second code with its own datasets, differed on the energies between states and tops by a mean 0.02 eV (1% of their mean size) and at most 0.14 eV, in 122 cases, and in r²SCAN+rVV10 by a mean 0.02 eV (1% of their mean size) and at most 0.15 eV, in 122 cases. It didn't repeat the formation energies.", "On lattice sites, a larger slab moved those differences in rev-vdW-DF2 by a mean 0.11 eV (13% of their mean size) and at most 0.53 eV, in 18 cases, and the formation energies by a mean 0.09 eV (5% of their mean size) and at most 0.59 eV, in 20 cases.", "Between the atoms, a larger slab moved those differences in rev-vdW-DF2 by a mean 0.08 eV (4% of their mean size) and at most 0.37 eV, in 9 cases, and the formation energies by a mean 0.05 eV (4% of their mean size) and at most 0.20 eV, in 9 cases.", "With three times the starts, on the same potential, 1 of 119 states and 1 of 15 tops were new or over 0.05 eV lower."], "sites": [{"site_under_the_outermost_atoms_Å": 0.0, "the_guest_lies": "at the side of the vacancy, whose own cost these energies include", "formation_energy_eV": {"rev-vdW-DF2": 1.89, "RPBE": 1.83, "BEEF-vdW": 1.89, "r²SCAN+rVV10": 2.04, "range": "0.21 eV, 11% of their mean size", "signs": "agree"}, "energy_over_that_at_4.2_Å_eV": {"rev-vdW-DF2": -0.68, "RPBE": -0.75, "BEEF-vdW": -0.87, "r²SCAN+rVV10": -0.76, "range": "0.19 eV, 25% of their mean size", "signs": "agree"}, "in_rev-vdW-DF2": {"move_off_the_site_Å": 2.39, "height_over_the_clean_face's_outermost_atoms_Å": 0.71, "nearest_neighbours_Å": {"Ni": [1.71, 1.71], "Al": [1.97]}, "bader_charge_e": -0.43, "largest_move_of_a_film_atom_Å": 0.11, "it_and_its_neighbours_Å": "H 0.00 0.00 0.71; Ni 0.30 -1.42 -0.18; Ni -0.68 1.30 -0.18; Al 1.72 0.62 -0.02"}}, {"site_under_the_outermost_atoms_Å": 2.1, "the_guest_lies": "at the side of the vacancy, whose own cost these energies include", "formation_energy_eV": {"rev-vdW-DF2": 2.52, "RPBE": 2.56, "BEEF-vdW": 2.7, "r²SCAN+rVV10": 2.7, "range": "0.18 eV, 7% of their mean size", "signs": "agree"}, "energy_over_that_at_4.2_Å_eV": {"rev-vdW-DF2": -0.05, "RPBE": -0.03, "BEEF-vdW": -0.05, "r²SCAN+rVV10": -0.1, "range": "0.07 eV, of values near zero", "signs": "too near zero to tell"}, "in_rev-vdW-DF2": {"move_off_the_site_Å": 1.05, "height_over_the_clean_face's_outermost_atoms_Å": -1.15, "nearest_neighbours_Å": {"Ni": [1.62, 1.62], "Al": [2.06]}, "bader_charge_e": -0.25, "largest_move_of_a_film_atom_Å": 0.17, "it_and_its_neighbours_Å": "H 0.00 0.00 -1.15; Ni -0.09 1.39 -0.33; Ni 0.81 -1.14 -0.33; Al -1.60 -0.57 0.01"}}, {"site_under_the_outermost_atoms_Å": 4.2, "the_guest_lies": "at the side of the vacancy, whose own cost these energies include", "formation_energy_eV": {"rev-vdW-DF2": 2.57, "RPBE": 2.59, "BEEF-vdW": 2.75, "r²SCAN+rVV10": 2.8, "range": "0.23 eV, 9% of their mean size", "signs": "agree"}, "in_rev-vdW-DF2": {"move_off_the_site_Å": 1.15, "height_over_the_clean_face's_outermost_atoms_Å": -3.02, "nearest_neighbours_Å": {"Ni": [1.63, 1.63]}, "bader_charge_e": -0.26, "largest_move_of_a_film_atom_Å": 0.07, "it_and_its_neighbours_Å": "H 0.00 0.00 -3.02; Ni 0.44 -1.34 -2.21; Ni -0.51 1.32 -2.21"}}], "run_times": ["rev-vdW-DF2 single points on a crystal at several volumes in VASP, 2 runs (1 to 2 atoms): 364 to 381 s each on 16 vCPUs (AMD EPYC).", "RPBE single points on a crystal at several volumes in VASP, 2 runs (1 to 2 atoms): 19 to 28 s each on 16 vCPUs (AMD EPYC).", "BEEF-vdW single points on a crystal at several volumes in VASP, 2 runs (1 to 2 atoms): 347 to 385 s each on 16 vCPUs (AMD EPYC).", "r²SCAN+rVV10 single points on a crystal at several volumes in VASP, 2 runs (1 to 2 atoms): 86 to 100 s each on 16 vCPUs (AMD EPYC).", "a search with the learned potential PET-MAD, 4 runs (72 atoms): 53 to 89 s each on 16 vCPUs (AMD EPYC).", "rev-vdW-DF2 relaxation of a slab in VASP, with the learned potential PET-MAD choosing the steps, 8 runs (72 atoms): 531 to 1,348 s each on 16 vCPUs (AMD EPYC, Intel Xeon).", "rev-vdW-DF2 single point on a slab in VASP, with Bader's charges by critic2, 5 runs (72 atoms): 453 to 955 s each on 16 vCPUs (AMD EPYC, Intel Xeon).", "RPBE, BEEF-vdW and r²SCAN+rVV10 single points on a slab in VASP, 4 runs (72 atoms): 2,386 to 3,814 s each on 16 vCPUs (AMD EPYC, Intel Xeon).", "rev-vdW-DF2 test for spin in VASP, 4 runs (72 atoms): 1,270 to 6,880 s each on 16 vCPUs (AMD EPYC).", "rev-vdW-DF2 relaxation of a molecule, and its single points in four functionals, in VASP (2 atoms): 132 s on 16 vCPUs (AMD EPYC)."]}